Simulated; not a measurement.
{"formula": "NbRh2", "space_group": "Cmmm", "property": "electric field gradients and quadrupole couplings", "method": {"name": "r²SCAN", "program": "dft", "known_error": "In our tests on 74 crystals, 83 quadrupole couplings of various elements lay typically 10% from the measured ones, and within 25% four times in five, though small ones can be far off."}, "notes": ["The gradients are for atoms at rest. Vzz is the tensor's principal value of largest size. A coupling is the size of eQVzz/h, for the isotope's tabulated quadrupole moment Q (Stone, IAEA, INDC(NDS)-0833, 2021). A site's number counts its element's sites in the structure's order."], "caution": "Some of these results are doubtful; see the notes after them.", "values": {"sites": {"Nb": {"Vzz_1e21_V_per_m2": -1.48, "asymmetry": 0.87, "Vzz_axis": "along b", "isotope": "93Nb", "quadrupole_coupling_size_MHz": 11.5, "highest_NQR_line_MHz": 1.79}, "Rh1": {"Vzz_1e21_V_per_m2": -2.94, "asymmetry": 0.84}, "Rh2": {"Vzz_1e21_V_per_m2": -3.73, "asymmetry": 0.38}, "Rh3": {"Vzz_1e21_V_per_m2": -2.44, "asymmetry": 0.22}}}, "structure": {"cell": {"a": 3.898, "b": 11.988, "c": 3.83}, "sites": [["Nb", "4i", 0, 0.3455, 0], ["Rh", "2a", 0, 0, 0], ["Rh", "2c", 0.5, 0, 0.5], ["Rh", "4j", 0, 0.1665, 0.5]], "relaxed_in": "r²SCAN", "starting_structure": "a calculated one from the Open Quantum Materials Database"}, "ground_state": {"method": "r²SCAN", "program": "dft", "energy_above_hull_meV_per_atom": 0, "magnetic_order": "none"}, "notes_on_the_results": {"notes": ["By Löwdin's projections, Nb's d orbitals hold 4.11 electrons, and dxy + dx²−y² − (dxz + dyz)/2 − dz² is −0.08, with z along the axis of Vzz. These counts move charge from anions to cations, so they compare only between sites with like neighbours, and to about 0.03 electron. A positive imbalance makes Vzz more positive, but uneven p orbitals, which aren't counted, often outweigh it.", "At Rh1, Rh2 and Rh3, a coarser mesh of k-points may change the gradient by up to a quarter, or by 0.04 × 10²¹ V/m² where it is small.", "Where the asymmetry is near 1, Vzz's sign and axis say little."]}, "run_times": {"this_property": ["r²SCAN single point with electric field gradients (6 atoms, 4,500 k-points): 16 s on 16 vCPUs (AMD EPYC).", "r²SCAN single point with electric field gradients (6 atoms, 2,112 k-points): 34 s on 4 vCPUs (AMD EPYC).", "r²SCAN single point (6 atoms, 972 k-points): 25 s on 4 vCPUs (AMD EPYC).", "Together these used 8.2 vCPU-minutes."]}}